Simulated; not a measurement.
{"formula": "ZrTiV4", "space_group": "I-4m2", "property": "optical response and colour of a metal", "method": {"name": "r²SCAN", "program": "dft", "known_error": "In our tests on 21 metals, its reflectance near 633 nm missed the measured one by 4 percentage points in the median, but by 19 to 28 in copper, TiN and AuAl₂, and in an earlier test by 38 in VN."}, "notes": ["The spectrum is that of independent particles, without local fields or spin–orbit coupling. The free electrons' damping isn't calculated, but taken as 0.1 eV. The transitions between bands are smeared by 0.1 eV, and their lifetimes, which would smooth peaks and dips, are left out.", "A reflectance is a flat surface's at normal incidence, and the colour is that of its mirror reflection in daylight. They and ε are means over polarisations. The film is free-standing and has that mean ε, and the sunlight is AM1.5G. The sphere is far smaller than the wavelength, and a value for a range is a mean over photon energy.", "These are the figures of the magnetic order that is given, and can change much with that order. The plasma energy and colour can be far off if the moments are false.", "The lowest plasmon is taken as the first energy at which ε₁ rises through zero with an ε₂ under 2, or under 5 if that zero is sharp. The strongest peak of energy loss can lie far higher. Over 8 eV ε₁ often grazes zero, so the plasmon can be many eV wide, and another zero could have counted. Its energy hasn't been tested against measurement.", "The remaining notes are on the crystal's structure and ground state.", "r²SCAN can give a metal moments that are too large, or that the real one lacks, and can choose the wrong order."], "caution": "The crystal's structure or ground state is in some doubt; see the notes after the results.", "structure": {"cell": {"a": 5.224, "c": 7.024}, "sites": [["Zr", "2a", 0, 0, 0], ["Ti", "2c", 0, 0.5, 0.25], ["V", "8i", 0.263, 0, 0.3879]], "relaxed_in": "r²SCAN", "starting_structure": "a calculated one from the Alexandria database"}, "values": {"unscreened_plasma_energy_of_free_electrons_eV": 2.65, "least_unscreened_plasma_energy_over_polarisations_eV": 2.54, "polarisation_of_plasmon_and_onset": "none, as they are those of the mean ε", "lowest_plasmon_eV": 9.71, "interband_onset_eV": null, "reflectance_percent": {"450 nm": 62, "550 nm": 62, "633 nm": 61, "650 nm": 61}, "permittivity_at_633_nm": {"ε1": 1.1, "ε2": 34}, "interband_ε2": {"0.5 eV": 122, "0.75 eV": 60, "1 eV": 40, "1.25 eV": 36, "1.5 eV": 35, "2 eV": 34, "3 eV": 18, "5 eV": 9.6}, "colour_CIELAB": {"L*": 83, "a*": -1, "b*": 0, "C*": 1}, "sunlight_absorbed_by_an_opaque_piece_percent": 37, "daylight_through_a_10_nm_film_percent": 13, "width_of_hyperbolic_range_eV": 0.0, "absorption_of_a_small_sphere_in_water_um2_per_um3": {"400 to 700 nm": 11, "700 to 1350 nm": 3.9}, "mean_interband_ε2_from_800_to_2500_nm": 51}, "ground_state": {"method": "r²SCAN", "program": "dft", "energy_above_hull_meV_per_atom": 97, "magnetic_order": "antiferromagnetic", "kind_of_order_is_decided_in_this_method": false}, "notes_on_the_results": {"notes": ["The free electrons' plasma energy is 2.65 eV (2.7 across c and 2.5 along c). The mean ε₁ first rises through zero at 1.10 eV, but with an ε₂ of 38 that is too damped to count as a plasmon. The lowest zero that is sharp, or has little loss, is the plasmon at 9.71 eV.", "The mean ε₂ of the transitions between bands is already over 1 at 0.3 eV, the lowest energy that is looked at, so no onset is given. A clear window, in which it stays under 1 just above the plasmon, is looked for only where the plasmon lies under 5 eV.", "At 633 nm, depending on the polarisation, it reflects 61% across c and 63% along c, a contrast of 3 points by the unrounded values.", "The absorption of a small sphere of it in water has no strong, clear peak between 0.5 and 5 eV, but rises to 46 μm² per μm³ by 5 eV. The sphere's plasmon needs ε₁ near −3.5 and a small ε₂.", "From 0.3 eV, the lowest energy that is looked at, to 0.38 eV, ε₁ is negative for one polarisation and positive for another, and that is the widest of several such stretches. But to count as hyperbolic it has to be larger in size than ε₂ in both, and no such range is 0.05 eV wide. Within that stretch it comes nearest at 0.30 eV, where ε is −21 + 207i across c and 17 + 211i along c.", "The remaining notes are on the crystal's structure and ground state.", "The crystal's relaxation began in space group F-43m with 6 atoms in the primitive cell, and didn't keep that symmetry.", "The magnetic order is undecided, since the lowest states are too close to rank with confidence.", "Against the structure on which the magnetic orders were first compared, the lowest one's relaxation strains the crystal by up to 2.9% and shifts atoms by up to 0.11 Å."]}, "run_times": {"this_property": ["r²SCAN single point with independent-particle optics (6 atoms, 10×10×10 k-mesh, 99 bands, k·p interpolation between the k-points, spin-polarised): 51 s on 16 vCPUs (AMD EPYC)."]}}